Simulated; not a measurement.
{"formula": "C11H8F7N2O3PS", "space_group": "Pc", "property": "orbital make-up of the electronic states", "method": {"name": "r²SCAN+rVV10, with Löwdin's projections of the states", "program": "our DFT code", "known_error": "In our tests on 61 crystals, our DFT code and VASP agreed within 0.05 eV on a centre and 1 point on a share nine times in ten, but another choice of orbitals often changes a share by 10 to 60% of itself, and typically moves a centre by 0.1 eV, or by 0.3 for an early metal's d and 0.7 for a metal's p."}, "notes": ["Our DFT code projects the states on free atoms' orbitals, made orthogonal by Löwdin's method, and our own script averages over energy, so counts and shares are approximate.", "A shell's centre is the mean energy of the middle 80% of its filled states, over all its element's atoms, and its marks are the means around their 10% and 90% points. Its count includes its share of the bonds, so a formally empty shell has one too.", "Energies are from the valence-band top, and states are counted down to −12 eV. A shell may have gaps between its marks, so its centre is a mean and needn't be a level. Weight in a distant band can pull a mark far out, and the centre too.", "The shares of the highest filled and the lowest empty state are means over any states that are degenerate with them. Those within 0.3 eV can differ, since a flatter band nearby can outweigh that state.", "The rest of the states lies in shells that aren't named, such as most elements' outer s, or in no orbital, as between the atoms.", "The remaining notes are on the crystal's structure and ground state.", "In a crystal of molecules, the gap in r²SCAN+rVV10 was typically 35 to 45% narrower than by G₀W₀ in our tests."], "caution": "Some of these results are doubtful; see the notes after them.", "values": {"filled_shells": {"C 2p": {"electrons_per_atom": 2.6, "centre_eV": -4.9, "lower_mark_eV": -9.7, "upper_mark_eV": -1.1}, "H 1s": {"electrons_per_atom": 0.7, "centre_eV": -5.58, "lower_mark_eV": -9.7, "upper_mark_eV": -3.2}, "P 3p": {"electrons_per_atom": 1.1, "centre_eV": -7.38, "lower_mark_eV": -9.1, "upper_mark_eV": -4.0}, "O 2p": {"electrons_per_atom": 4.8, "centre_eV": -2.31, "lower_mark_eV": -5.8, "upper_mark_eV": -0.2}, "N 2p": {"electrons_per_atom": 3.2, "centre_eV": -6.16, "lower_mark_eV": -10.8, "upper_mark_eV": -2.0}, "S 3p": {"electrons_per_atom": 1.4, "centre_eV": -5.61, "lower_mark_eV": -9.6, "upper_mark_eV": -4.0}, "F 2p": {"electrons_per_atom": 5.3, "centre_eV": -4.97, "lower_mark_eV": -8.5, "upper_mark_eV": -2.9}}, "shares_within_0.3_eV_of_the_valence_band_top_percent": {"O 2p": 96, "C 2p": 3, "the rest": 1}, "shares_within_0.3_eV_of_the_conduction_band_bottom_percent": {"C 2p": 78, "N 2p": 17, "F 2p": 2, "P 3p": 1, "the rest": 2}, "shares_of_the_highest_filled_state_percent": {"O 2p": 94, "C 2p": 4, "the rest": 1}, "shares_of_the_lowest_empty_state_percent": {"C 2p": 78, "N 2p": 17, "F 2p": 2, "P 3p": 1, "the rest": 2}}, "structure": {"cell": {"a": 8.552, "b": 7.713, "c": 11.219, "beta": 113.69}, "sites": [["C", "2a", 0, 0.0118, 0], ["C", "2a", 0.0019, 0.1647, 0.9369], ["C", "2a", 0.0915, 0.4448, 0.9126], ["C", "2a", 0.1996, 0.4156, 0.4557], ["C", "2a", 0.2367, 0.3017, 0.1156], ["C", "2a", 0.3309, 0.4196, 0.5792], ["C", "2a", 0.3477, 0.4389, 0.1601], ["C", "2a", 0.5096, 0.1809, 0.9121], ["C", "2a", 0.7831, 0.0871, 0.2976], ["C", "2a", 0.7919, 0.0701, 0.7418], ["C", "2a", 0.8859, 0.1152, 0.4278], ["H", "2a", 0.0836, -0.0096, 0.101], ["H", "2a", 0.1827, 0.3062, 0.3915], ["H", "2a", 0.2437, 0.1875, 0.1733], ["H", "2a", 0.4187, 0.3119, 0.6101], ["H", "2a", 0.447, 0.4313, 0.2574], ["H", "2a", 0.6935, 0.1838, 0.2398], ["H", "2a", 0.7117, 0.1028, 0.6422], ["H", "2a", 0.8775, 0.2361, 0.4738], ["P", "2a", 0.9151, 0.42, 0.7508], ["O", "2a", 0.2273, -0.0022, 0.3167], ["O", "2a", 0.3924, -0.0012, 0.5525], ["O", "2a", 0.4979, 0.1562, 0.4101], ["N", "2a", 0.1133, 0.3071, 0.9931], ["N", "2a", 0.8985, 0.1943, 0.8126], ["S", "2a", 0.3939, 0.0156, 0.424], ["F", "2a", 0.0455, 0.341, 0.6924], ["F", "2a", 0.4284, 0.3247, 0.9225], ["F", "2a", 0.5242, 0.1869, 0.7982], ["F", "2a", 0.6674, 0.1845, 0.0069], ["F", "2a", 0.7584, 0.3774, 0.6175], ["F", "2a", 0.7817, 0.486, 0.8117], ["F", "2a", 0.9377, 0.3888, 0.2056]], "relaxed_in": "r²SCAN+rVV10", "starting_structure": "a measured one from the Crystallography Open Database"}, "ground_state": {"method": "r²SCAN+rVV10", "program": "our DFT code", "energy_above_hull_meV_per_atom": 275, "magnetic_order": "none"}, "notes_on_the_results": {"notes": ["What a shell has below the lowest energy that is counted, as in the 2s bands of N, O and F, is left out, so its count can be short. That limit may run through a band here, so the marks and centres of N 2p may depend on it.", "The remaining notes are on the crystal's structure and ground state.", "Its volume ends 5% smaller than in the measured structure from which it began. The calculation leaves out thermal and zero-point expansion."]}, "run_times": {"this_property": ["Our DFT code, r²SCAN+rVV10 single point with density of states (66 atoms, 48 k-points, 336-point k-mesh for the density of states): 9.0 min on 16 vCPUs (Intel Xeon)."]}}